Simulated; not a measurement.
{"formula": "CsBi3Se5", "space_group": "Pnma", "property": "relaxed structure and ground state", "method": {"name": "r²SCAN+rVV10", "program": "dft", "spin_orbit_shift_from": {"band gap": "r²SCAN+rVV10+SOC", "formation energy": "r²SCAN+rVV10+SOC"}, "in_general": "The crystal is relaxed with density functional theory in a plane-wave PAW code, using r²SCAN+rVV10, with spin. That is r²SCAN, a meta-GGA functional, with the nonlocal rVV10 term for dispersion forces. DFT starts from a learned potential's guess (PET-MAD or PET-OMat) where that lies near the starting structure, and from the starting structure too where the guess goes far. A few collinear magnetic orders are tried wherever a moment survives, and the relaxation keeps the starting symmetry unless such an order lowers it. All this is at 0 K, for perfectly ordered crystals, without zero-point energy, spin–orbit coupling or a Hubbard U.", "caveats": ["The edges weren't searched for, so the gap with spin–orbit coupling may be narrower."]}, "structure": {"cell": {"a": 22.584, "b": 4.148, "c": 12.421}, "sites": [["Cs", "4c", 0.2124, 0.25, 0.0108], ["Bi", "4c", 0.0252, 0.25, 0.1369], ["Bi", "4c", 0.1237, 0.25, 0.6968], ["Bi", "4c", 0.4254, 0.25, 0.9078], ["Se", "4c", 0.0623, 0.25, 0.9151], ["Se", "4c", 0.1558, 0.25, 0.4733], ["Se", "4c", 0.3004, 0.25, 0.2541], ["Se", "4c", 0.387, 0.25, 0.695], ["Se", "4c", 0.4805, 0.25, 0.1392]], "relaxed_in": "r²SCAN+rVV10", "starting_structure": "a measured one from the Crystallography Open Database", "before_relaxation": {"space_group": "Pnma", "cell": {"a": 22.74, "b": 4.171, "c": 12.472}, "sites": [["Cs", "4c", 0.212, 0.25, 0.0115], ["Bi", "4c", 0.0238, 0.25, 0.1366], ["Bi", "4c", 0.1237, 0.25, 0.6937], ["Bi", "4c", 0.4255, 0.25, 0.9062], ["Se", "4c", 0.0633, 0.25, 0.9154], ["Se", "4c", 0.1561, 0.25, 0.4714], ["Se", "4c", 0.3011, 0.25, 0.2526], ["Se", "4c", 0.388, 0.25, 0.6942], ["Se", "4c", 0.4808, 0.25, 0.139]]}}, "values": {"volume_Å3_per_atom": 32.32, "density_g_per_cm3": 6.59, "formation_energy_eV_per_atom": -0.682, "cohesive_energy_eV_per_atom": 3.12, "band_gap_eV": 1.25, "least_direct_gap_eV": 1.38, "formation_energy_with_spin_orbit_eV_per_atom": -0.591, "band_gap_with_spin_orbit_eV": 0.7, "magnetic_order": "none"}, "measured": ["Measured at an unlisted temperature: a = 22.740 Å, b = 4.171 Å and c = 12.472 Å (Kim et al., Chemical Communications, 2006; COD 7100873). The relaxed volume is 1.6% smaller. In the measured cell, the relaxed fractional coordinates put every atom within 0.04 Å of its measured place."], "notes_on_the_results": {"notes": ["Relaxed CsBi₃Se₅: space group Pnma, 36 atoms in the primitive cell, 32.32 Å³ per atom, 6.59 g/cm³", "Neighbours: Cs has 8 Se at 3.59 to 3.82 Å. Bi1 and Bi3 have 6 Se at 2.78 to 3.13 Å [BiSe₆ octahedron, uneven bonds, angles 84 to 94°]. Bi2 has 6 Se at 2.78 to 3.22 Å [BiSe₆ octahedron, uneven bonds, angles 80 to 96°]. Se1 has 4 Bi (1 at 2.88, 2 at 2.94 and 1 at 3.05 Å) and 1 Cs at 3.59 Å. Se2 and Se4 have 3 Bi at 2.78 to 2.96 Å and 2 Cs at 3.66 to 3.82 Å. Se3 has 2 Bi at 2.78 Å (96° apart) and 3 Cs (1 at 3.62 and 2 at 3.82 Å). Se5 has 6 Bi at 2.96 to 3.22 Å.", "Formation energy: −0.682 eV per atom, from bcc Cs (space group Im-3m), rhombohedral Bi (space group R-3m) and trigonal Se (space group P3_121).", "Magnetism: no moments survive from a start with parallel spins.", "Band gap (r²SCAN+rVV10): 1.25 eV, indirect, from a point near k = (0, 0.17, 0.24) to the zone-boundary point k = (0, 0, 0.5). At their nearest, the two edges' k-points lie 0.30 Å⁻¹ apart. The least direct gap is 1.38 eV, at a point near k = (0.24, 0.01, 0.48). Here k is in the reciprocal axes of the conventional cell.", "Band gap in r²SCAN+rVV10, with spin–orbit coupling: 0.70 eV, against 1.25 eV without it. The edges weren't searched for, so the gap with it may be narrower. With it the least direct gap is 0.80 eV.", "In r²SCAN+rVV10 the coupling raises the formation energy by 0.091 eV per atom, to −0.591."]}, "run_times": {"this_calculation": ["The learned potential PET-MAD, first guess at the structure, which DFT may not use (36 atoms): 13 s on 4 vCPUs (AMD EPYC).", "r²SCAN+rVV10 single point, 2 runs (36 atoms): 97 s (10 k-points, spin-polarised) and 2.2 min (42 k-points) on 4 vCPUs (Intel Xeon).", "r²SCAN+rVV10 single point (36 atoms, 8 k-points): 11 s on 16 vCPUs (AMD EPYC).", "r²SCAN+rVV10 relaxation (36 atoms, 10 k-points, 6 steps): 37 s on 16 vCPUs (Intel Xeon).", "r²SCAN+rVV10 single point with band energies, 2 runs (36 atoms, 10 k-points): 42 s (bands at 50 k-points) and 43 s (bands at 37 k-points) on 16 vCPUs (Intel Xeon).", "r²SCAN+rVV10 single point with band energies (36 atoms, 10 k-points, bands at 25 k-points): 4 s on one H100 GPU.", "r²SCAN+rVV10 single point with band energies, 3 runs (36 atoms, 10 k-points): from 32 s to 81 s (both of those: bands at 6 k-points) on 4 vCPUs, summing to 2.5 min.", "r²SCAN+rVV10+SOC single point with band energies (36 atoms, 8 k-points, bands at 16 k-points): 5 s on one H100 GPU.", "Together these used 62 vCPU-minutes and 9 s of an H100."]}}